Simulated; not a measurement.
{"step": "CH2NH* → CHNH* + H*", "face": "NiAl(100)", "about": "Part of a network of reactions for the thermal atomic layer deposition of NiAl on itself. The slab was cut from the crystal at rev-vdW-DF2's lattice (a = 2.881 Å), and is 8.6 Å thick, with its lowest 57% of atoms held and Al outermost. In rev-vdW-DF2 its surface energy is 26% above that of the lowest face that was tried, (110), at chemical potentials midway between those of the film's equilibria with its two neighbouring solids. In rev-vdW-DF2's tests of this slab with Cl, CO and an adatom, a finer k-mesh than the energies' moved an energy of adsorption by up to 0.02 eV (1.4%), a wider cell (where the site was the same) by 0.007 eV (0.4%), and more held layers by 0.03 eV (1.9%), where the percentages are of those energies' mean size.", "method": "Plane-wave PAW DFT in our DFT code. rev-vdW-DF2 made the structures and vibrations, from starts that learned potentials proposed, and r²SCAN+rVV10, optB88-vdW and RPBE are single points on those structures. optB88-vdW is close kin to rev-vdW-DF2, so their agreement shows little, and RPBE has no dispersion, so it binds large fragments too weakly. A star marks what is adsorbed. Each fragment is alone in its cell on a clean face, where a film that grows is crowded and rough. Energies are electronic, with no zero-point energy unless they say so. The slab is Al48Ni36, with its lowest 48 atoms held, in a cell of 1.00 nm² by 25 Å, with a dipole correction. Its k-mesh is 2×2 shifted for structures and 3×3 shifted for energies, which are extrapolated from a Gaussian smearing of 0.2 eV. Each energy had a search for lower electronic states. rev-vdW-DF2's also tested for a magnet, and the other methods have spin only where it found one. Wavenumbers are with the slab held still, so by the reduced mass the stretch of a bond to one of its atoms is too low, by up to about half where that atom is much the lighter. Reactants and products are each at their lowest found, and apart, from runs that aren't among those timed here. Free molecules and solids were relaxed in rev-vdW-DF2 too, in cells and meshes of their own, and each method has one cutoff for them and the slab. Atoms count as bonded within 1.22 times the sum of their covalent radii plus 0.1 Å, and hollows of different stacking aren't told apart.", "search": "The learned potential PET-MAD began 18 scans and 40 guesses with the bonds half made, and refined the lowest, which it also tried at 24 other places. Another learned potential climbed from 32 copies of the lowest tops. DFT tried 1 of the lowest paths, and a lower one may exist. Moves between sites and conformers are taken to be faster than the step. One calculator jumped between all these structures, which is the likely cause of any warning on its trajectory's energy.", "known_errors": ["Against 15 barriers of small molecules on Ru, Rh, Ir and NiAl, derived from measurements (three are those of functionals that match molecular beams, one of them RPBE), the mean absolute error was 0.41 eV (46% of the mean size) in rev-vdW-DF2, 0.50 (55%) in r²SCAN+rVV10, 0.35 (39%) in optB88-vdW and 0.16 (18%) in RPBE. On average rev-vdW-DF2 put the 7 from the gas 0.56 eV (77%) too low, the 5 splittings on the surface 0.29 eV (31%) too low and the 3 recombinations 0.28 eV (22%) too high. In rev-vdW-DF2, 29 differences between them of over 0.2 eV (0.87 on average) were 58% off, and 86% had the right sign. So rev-vdW-DF2 missed our pass mark (0.2 eV and 25%, with differences under 50% off and 85% right in sign). RPBE met it. Trends between faces are barely tested. No measured case had a halogen, a precursor or a large ligand, or was on Mo or a silicide.", "A random 162 steps were searched again on PET-MAD alone, about three times as hard and from another seed. In rev-vdW-DF2 its top was over 0.1 eV lower (about 14% of a typical barrier) in 24, and that much higher in 11. Only 10 of the lower ones were converged saddles that lead to the products, and those were at most 0.5 eV lower.", "As a test of the program alone, VASP made r²SCAN+rVV10 single points on the same structures for 1099 steps of smaller fragments without spin. Its barriers differed from our DFT code's by a mean 0.004 eV (0.6% of their mean size), and by at most 0.03."], "outcome": "The top is a saddle that was converged on DFT's forces, with a negative curvature along its mode. DFT relaxations from its two sides gave the structures before and after it. Those could stop at 0.05 eV/Å, so either may be a shelf and no true minimum.", "top_above_the_reactants_eV": {"rev-vdW-DF2": 0.78, "r²SCAN+rVV10": 0.82, "optB88-vdW": 0.79, "RPBE": 0.77, "range": "0.05 eV, 6% of their mean size (0.04 eV without RPBE)"}, "top_above_the_free_molecule_eV": {"rev-vdW-DF2": -2.06, "r²SCAN+rVV10": -2.25, "optB88-vdW": -2.1, "RPBE": -1.37, "range": "0.88 eV, 45% of their mean size (0.19 eV without RPBE)", "signs": "agree"}, "reaction_energy_eV": {"rev-vdW-DF2": -0.24, "r²SCAN+rVV10": -0.23, "optB88-vdW": -0.3, "RPBE": -0.18, "range": "0.12 eV, 51% of their mean size (0.07 eV without RPBE)", "signs": "agree"}, "rates": {"about": "By transition-state theory, at kT/h over the highest in free energy of the top and the two sides, with no tunnelling, diffusion or count of equivalent paths. Where two fragments meet, a constant is per site, and is to be multiplied by both coverages. The adsorbate's atoms vibrate harmonically on a rigid slab, with imaginary modes and those under 50 cm⁻¹ raised to that, which understates the entropy of what is loosely bound.", "°C": [200, 300, 400], "forward": {"rev-vdW-DF2_zero_point_change_to_the_top_eV": -0.16, "rev-vdW-DF2_prefactor_over_the_top_at_300_°C_per_s": "1.2e+13", "log10_rate_constant_per_s": {"rev-vdW-DF2": [6.4, 7.6, 8.5], "r²SCAN+rVV10": [5.9, 7.2, 8.2], "optB88-vdW": [6.3, 7.5, 8.4], "RPBE": [6.4, 7.6, 8.5], "range": [0.5, 0.4, 0.3], "range_without_RPBE": [0.5, 0.4, 0.3]}}, "backward": {"rev-vdW-DF2_zero_point_change_to_the_top_eV": -0.01, "rev-vdW-DF2_prefactor_over_the_top_at_300_°C_per_s": "1.3e+13", "log10_rate_constant_per_s": {"rev-vdW-DF2": [2.3, 4.2, 5.6], "r²SCAN+rVV10": [2.0, 3.9, 5.3], "optB88-vdW": [1.6, 3.6, 5.1], "RPBE": [3.1, 4.9, 6.1], "range": [1.5, 1.3, 1.0], "range_without_RPBE": [0.7, 0.6, 0.5]}}, "from_the_gas": {"about": "Of an ideal gas that is trapped at every collision, and then either leaves or takes this step, on 15 sites a nm².", "collisions_per_site_and_s_at_10_Pa": [15000.0, 14000.0, 13000.0], "log10_chance_per_collision": {"rev-vdW-DF2": [0.0, 0.0, 0.0], "r²SCAN+rVV10": [0.0, 0.0, 0.0], "optB88-vdW": [0.0, 0.0, 0.0], "RPBE": [0.0, 0.0, 0.0], "range": [0.0, 0.0, 0.0], "range_without_RPBE": [0.0, 0.0, 0.0]}}}, "in_rev-vdW-DF2": {"apart": {"CH2NH*": "C to 1 Al; N to 2 Al", "CHNH*": "C to 2 Al; N to 2 Al", "H*": "H to 1 Al"}, "along_the_path": {"before": {"eV_against_the_top_on_the_structures_mesh": -0.78, "parting_C1–H3_Å": 1.1, "bonded": "C to 1 Al; N to 2 Al"}, "top": {"eV_against_the_top_on_the_structures_mesh": 0.0, "parting_C1–H3_Å": 1.6, "bonded": "C to 1 Al; H to 1 Al; N to 1 Al"}, "after": {"eV_against_the_top_on_the_structures_mesh": -0.29, "parting_C1–H3_Å": 2.85, "bonded": "C to 1 Al; H to 1 Al; N to 1 Al"}}, "at_the_top": {"bonds_to_the_slab_Å": {"C1–Al(s)": [2.03], "H3–Al(s)": [1.75], "N4–Al(s)": [1.91]}, "own_bonds_Å": {"C1–H2": 1.1, "C1–N4": 1.35, "N4–H5": 1.02}, "bader_charge_e": -1.59, "bader_charges_e": {"C1": -0.07, "H2": 0.04, "H3": -0.49, "N4": -1.41, "H5": 0.35}, "work_function_eV": {"clean": 4.22, "with_it": 3.86}, "largest_move_of_a_slab_atom_Å": 0.11, "wavenumbers_cm-1": "700i 157 250 332 449 542 591 817 862 1123 1224 1331 1405 2973 3371", "structure_Å": "C1 0.00 0.00 1.83; H2 0.30 0.38 2.82; H3 1.49 -0.52 1.56; N4 -0.88 -1.03 1.81; H5 -1.01 -1.56 2.68; Al(s) 0.01 0.97 0.04; Al(s) 2.34 -0.70 0.05; Al(s) -1.54 -1.47 0.07"}}, "notes": ["No barrier was sought between the gas and its adsorbed state."], "run_times": ["a search for a fragment's poses with the learned potential PET-MAD (89 atoms): 162 s on 16 vCPUs (AMD EPYC).", "a search for a step's saddles with the learned potential PET-MAD (89 atoms): 379 s on 16 vCPUs (Intel Xeon).", "rev-vdW-DF2 search for a saddle and its ends in our DFT code, with the learned potential PET-MAD choosing the steps (89 atoms): 477 s on 16 vCPUs (AMD EPYC).", "rev-vdW-DF2 relaxation of a slab in our DFT code (84 atoms): 53 s on 16 vCPUs (Intel Xeon).", "rev-vdW-DF2 single point on a slab in our DFT code, with a search for lower electronic states, 3 runs (84 to 89 atoms): 25 to 747 s each on 16 vCPUs (AMD EPYC, Intel Xeon).", "r²SCAN+rVV10 single point on a slab in our DFT code, with a search for lower electronic states, 2 runs (84 to 89 atoms): 214 to 327 s each on 16 vCPUs (Intel Xeon).", "optB88-vdW single point on a slab in our DFT code, with a search for lower electronic states, 2 runs (84 to 89 atoms): 37 to 66 s each on 16 vCPUs (AMD EPYC).", "RPBE single point on a slab in our DFT code, with a search for lower electronic states, 2 runs (84 to 89 atoms): 43 to 58 s each on 16 vCPUs (AMD EPYC, Intel Xeon).", "searches for saddles and their ends with a learned potential, and not DFT (89 atoms): 23 s on one shared H100.", "rev-vdW-DF2 force constants of an adsorbate by finite differences in our DFT code (89 atoms): 1,218 s on 16 vCPUs (Intel Xeon)."]}